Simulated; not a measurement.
{"formula": "TiNbZn4", "space_group": "Pmmm", "property": "relaxed structure and formation energy", "method": {"name": "r²SCAN", "program": "dft", "known_error": "On alloys and other crystals with few anions or none in our tests, it missed measured formation enthalpies by 0.05 eV per atom and volumes by 1.5% on average. Its competing phases and elements may have used any of our builds. Put on one zero, their energies agreed within 0.13 meV per atom in nine of ten, but about one magnetic run in fifty ended in another state."}, "notes": ["A learned potential took the relaxation's first steps, and DFT finished it. No distortion of lower symmetry was looked for, except any that an order of spins or orbitals brings, so the crystal may be unstable against one.", "The hull is built from a list of measured and predicted phases of these elements, in the same method. Most of those were relaxed by a learned potential and then loosely by DFT, which in a few left the potential's cell as it was.", "In our tests the cohesive energies of 22 transition metals missed by 0.4 eV per atom on average, and a compound carries its elements' errors in proportion.", "The states at the Fermi level are averaged over about 0.1 eV.", "A label such as Zn1 counts that element's sites, in the structure's order.", "The formation energy is relative to ω-Ti (lower in r²SCAN than its usual form), bcc Nb and hcp Zn.", "Our list of phases has no other structure of this formula, so none was compared."], "caution": "Some of these results are doubtful; see the notes after them.", "structure": {"cell": {"a": 2.949, "b": 4.209, "c": 7.302}, "sites": [["Ti", "1a", 0, 0, 0], ["Nb", "1g", 0, 0.5, 0.5], ["Zn", "2s", 0.5, 0, 0.3321], ["Zn", "2t", 0.5, 0.5, 0.1654]], "relaxed_in": "r²SCAN", "before_relaxation": {"source": "a calculated one from the Alexandria database", "space_group": "Pmmm", "cell": {"a": 2.951, "b": 4.271, "c": 7.397}, "sites": [["Ti", "1a", 0, 0, 0], ["Nb", "1g", 0, 0.5, 0.5], ["Zn", "2s", 0.5, 0, 0.3322], ["Zn", "2t", 0.5, 0.5, 0.1652]]}}, "values": {"formation_energy_eV_per_atom": -0.16, "energy_above_hull_meV_per_atom": 102, "cohesive_energy_eV_per_atom": 2.99, "band_gap_eV": 0.0, "states_at_fermi_level_per_eV_per_atom": 0.51, "unenhanced_sommerfeld_coefficient_mJ_per_K2_per_mol_of_atoms": 1.2, "density_g_per_cm3": 7.37, "volume_Å3_per_atom": 15.11, "magnetic_order": "antiferromagnetic", "kind_of_order_is_decided_in_this_method": false, "net_moment_μB_per_formula_unit": 0.0, "dimensions_of_bonding": 3, "is_polar": false, "nearest_neighbours_Å": {"Zn–Zn": 2.42, "Ti–Zn": 2.84, "Nb–Zn": 2.85}, "neighbours": {"Ti": "12 Zn at 2.84 Å and 2 Ti at 2.95 Å", "Nb": "12 Zn at 2.85 Å and 2 Nb at 2.95 Å", "Zn1": "5 Zn (2 at 2.43, 1 at 2.45 and 2 at 2.95 Å), 2 Ti at 2.84 Å and 4 Nb at 2.85 Å", "Zn2": "5 Zn (1 at 2.42, 2 at 2.43 and 2 at 2.95 Å), 4 Ti at 2.84 Å and 2 Nb at 2.85 Å"}, "lowest_mixture_of_other_formulas": [{"formula": "NbZn2", "space_group": "P6_3/mmc", "share_of_atoms": 0.5, "formation_energy_eV_per_atom": -0.232, "structure_is_from": "the Materials Project"}, {"formula": "TiZn2", "space_group": "P6_3/mmc", "share_of_atoms": 0.5, "formation_energy_eV_per_atom": -0.29, "structure_is_from": "the Materials Project"}], "energy_above_that_mixture_meV_per_atom": 102}, "notes_on_the_results": {"notes": ["The magnetic order is undecided, since the lowest states are too close to rank with confidence. DFT often gives a metal weak moments that the real one lacks, so this one's may not be real."]}, "run_times": {"relaxation_and_ground_state": ["The learned potential PET-MAD, first guess at the structure, which DFT may not use (6 atoms): 19 s on 4 vCPUs (Intel Xeon).", "r²SCAN single point, 9 runs: from 4 s (6 atoms, 336 k-points, light settings) to 41 s (6 atoms, 1,008 k-points, spin-polarised) on 4 vCPUs, summing to 2.4 min.", "r²SCAN single point, 2 runs (spin-polarised): 11 s (12 atoms, 504 k-points) and 26 s (24 atoms, 96 k-points, light settings) on 16 vCPUs.", "r²SCAN relaxation, 2 runs (spin-polarised): 17 s (12 atoms, 504 k-points, 5 steps) and 18 s (6 atoms, 420 k-points, 6 steps) on 16 vCPUs (AMD EPYC).", "r²SCAN single point, 5 runs (12 atoms, spin-polarised, light settings): from 28 s (189 k-points) to 38 s (168 k-points) on 4 vCPUs (AMD EPYC), summing to 2.8 min.", "r²SCAN single point (24 atoms, 84 k-points, spin-polarised, light settings): 58 s on 16 vCPUs (Intel Xeon).", "r²SCAN single point with band energies (12 atoms, 504 k-points, bands at 210 k-points, spin-polarised): 50 s on 16 vCPUs (Intel Xeon).", "Together these used 70 vCPU-minutes."]}}